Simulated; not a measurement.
{"formula": "Y2AlSnC", "space_group": "P4/mmm", "property": "electric field gradients and quadrupole couplings", "method": {"name": "r²SCAN", "program": "dft", "known_error": "In our tests on 74 crystals, 83 quadrupole couplings of various elements lay typically 10% from the measured ones, and within 25% four times in five, though small ones can be far off."}, "notes": ["The gradients are for atoms at rest. Vzz is the tensor's principal value of largest size. A coupling is the size of eQVzz/h, for the isotope's tabulated quadrupole moment Q (Stone, IAEA, INDC(NDS)-0833, 2021).", "Spin–orbit coupling is left out, which can move the gradients at and beside Sn. In our tests it moved some heavy elements' by next to nothing, and Bi's in Bi₂Se₃ by over half."], "caution": "Some of these results are doubtful; see the notes after them.", "structure": {"cell": {"a": 5.017, "c": 4.033}, "sites": [["Y", "2e", 0, 0.5, 0.5], ["Al", "1a", 0, 0, 0], ["Sn", "1c", 0.5, 0.5, 0], ["C", "1b", 0, 0, 0.5]], "relaxed_in": "r²SCAN", "starting_structure": "a calculated one from the Alexandria database"}, "values": {"sites": {"Y": {"Vzz_1e21_V_per_m2": -15.9, "asymmetry": 0.04}, "Al": {"Vzz_1e21_V_per_m2": -5.08, "asymmetry": 0.0, "Vzz_axis": "along c (towards a neighbouring C)", "isotope": "27Al", "quadrupole_coupling_size_MHz": 18.0, "highest_NQR_line_MHz": 5.41}, "Sn": {"Vzz_1e21_V_per_m2": -12.8, "asymmetry": 0.0}, "C": {"Vzz_1e21_V_per_m2": 1.92, "asymmetry": 0.0}}}, "ground_state": {"method": "r²SCAN", "program": "dft", "energy_above_hull_meV_per_atom": 118, "magnetic_order": "none"}, "notes_on_the_results": {"notes": ["By Löwdin's projections, Al's p orbital along the axis of Vzz holds 0.63 electrons, and the two across it 0.65 each on average. These counts move charge from anions to cations, so they compare only between sites with like neighbours, and to about 0.03 electron. In our tests an imbalance of under 0.2 electron followed the gradient poorly.", "At Y, Sn and C, a coarser mesh of k-points may change the gradient by up to a quarter, or by 0.04 × 10²¹ V/m² where it is small."]}, "run_times": {"this_property": ["r²SCAN single point with electric field gradients, 2 runs (5 atoms): 13 s (1,782 k-points) and 19 s (3,584 k-points) on 4 vCPUs (AMD EPYC).", "r²SCAN single point (5 atoms, 864 k-points): 9 s on 4 vCPUs (AMD EPYC).", "Together these used 2.7 vCPU-minutes."]}}